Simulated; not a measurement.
{"formula": "KFeCr2O8", "space_group": "P-3", "property": "refractive index and optical absorption", "method": {"name": "r²SCAN+U by independent particles, moved to HSE06's gap, without excitons, local fields, phonons or spin–orbit coupling", "program": "dft", "known_error": "We have no test on magnets, and in our tests on 54 other crystals with direct gaps over 1.2 eV, it missed the refractive index measured below the gap by 3% on average."}, "notes": ["In a magnet one shift for all transitions is crude, and those within an ion's own shell, which colour many such crystals, are missing.", "The onsets share the error of HSE06's gap. In our tests on 44 magnetic insulators of 3d metals, HSE06 missed the measured gap, mostly an edge of absorption, by 0.7 eV on average, and was usually too wide.", "The remaining notes are on the crystal's structure and ground state.", "In our tests on oxides, the gap in r²SCAN with a U missed measured ones by 0.5 eV on average, and was about as often too wide as too narrow.", "r²SCAN+U can choose the wrong magnetic order, or give one to a crystal that really has none."], "caution": "Some of these results are doubtful; see the notes after them.", "structure": {"cell": {"a": 5.239, "c": 7.359}, "sites": [["K", "1a", 0, 0, 0], ["Fe", "1b", 0, 0, 0.5], ["Cr", "2d", "1/3", "2/3", 0.2671], ["O", "2d", "1/3", "2/3", 0.0501], ["O", "6g", 0.081, 0.3354, 0.338]], "relaxed_in": "r²SCAN+U (U = 2.5 eV on Fe and 1 eV on Cr)", "starting_structure": "a calculated one from the Alexandria database"}, "values": {"refractive_index_at_long_wavelengths": 2.12, "electronic_permittivity": 4.49, "refractive_index_at_589_nm": 2.24, "refractive_index_at_589_nm_by_polarisation": {"across c": 2.25, "along c": 2.24}, "birefringence_at_long_wavelengths": 0.008, "birefringence_at_589_nm": 0.01, "abbe_number": 11, "onset_of_direct_absorption_at_1_per_μm_eV": 3.47, "onset_above_band_gap_eV": 0.2, "onset_of_direct_absorption_at_10_per_μm_eV": 3.61, "direct_absorption_at_589_nm_per_μm": 0, "efficiency_of_an_ideal_solar_cell_0.5_μm_thick_by_direct_absorption_percent": 1.6}, "ground_state": {"method": "r²SCAN+U", "program": "dft", "energy_above_hull_meV_per_atom": 5, "magnetic_order": "antiferromagnetic"}, "notes_on_the_results": {"notes": ["Every transition is moved up by 0.97 eV, which makes the least direct gap 3.32 eV, as in HSE06. The band gap in HSE06 is 3.27 eV, and without phonons nothing is absorbed between the two.", "The transition across r²SCAN+U's least direct gap is forbidden or nearly so: its Kane energy 2|p|²/m is under 0.01 eV. The first transition at that point whose mean Kane energy is 1 eV or more lies 2.69 eV higher.", "Some polarisation reaches 1 per μm at 3.42 eV, and at 3.53 eV all of them do, a spread of 0.11 eV. By axis, it is first reached at 3.47 eV across c and 3.46 eV along c.", "Up to 10 eV, the mean ε₂, smoothed by 0.1 eV, has peaks of 6.5 at 4.2 eV, 5.6 at 6.3 eV, 3.3 at 8.4 eV and 3.2 at 9.1 eV.", "The order of its spins splits polarisations that the given structure makes alike, so the spread of the onsets is unsure, and the birefringence may owe something to that order.", "The remaining notes are on the crystal's structure and ground state.", "The crystal lies 5 meV per atom above another structure of this formula, one from the Materials Project in space group C2/m."]}, "run_times": {"this_property": ["HSE06 single point with band energies (24 atoms, 24 k-points, bands at 6 k-points, spin-polarised): 2.0 min on 16 vCPUs (Intel Xeon).", "r²SCAN+U single point with independent-particle optics (24 atoms, 96 k-points, 205 bands, k·p interpolation between the k-points, spin-polarised): 2.2 min on 16 vCPUs (Intel Xeon).", "r²SCAN+U single point with independent-particle optics (24 atoms, 96 k-points, 1 k-point for the optics, 65 empty bands, spin-polarised): 59 s on 16 vCPUs (Intel Xeon).", "Together these used 83 vCPU-minutes."]}}